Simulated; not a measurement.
{"formula": "Rb3LaPm2S6", "space_group": "C2/m", "property": "effective masses", "method": {"name": "r²SCAN+rVV10 without spin–orbit coupling or phonons, as the bare bands' conductivity masses, averaged over each edge's carriers at 300 K", "program": "Our DFT code and BoltzTraP2 26.3.1", "known_error": "We have no test with 4f electrons in the core, and in our tests against HSE06 with spin–orbit coupling, r²SCAN's mean masses were 8% off for the electrons of 12 semiconductors and 13% off for the holes of nine, which were mostly too light."}, "notes": ["A carrier's mass is the harmonic mean over directions.", "The distance to the next band is the least at one k-point, among the states within 0.1 eV of the edge.", "Real 4f levels, which are left out, can lie within the gap, and then take the place of a band edge.", "Coordinates of k are in the reciprocal axes of the conventional cell.", "The remaining notes are on the crystal's structure and ground state.", "Pm is calculated as trivalent, with its 4f electrons held in the core, so their moment and levels are left out. Its PAW file is pslibrary's, regenerated with an added f projector that was set by agreement with VASP.", "The gap in r²SCAN+rVV10 is usually too narrow, but the 4f levels that are left out, above all Pr's and Tb's, can really lie inside a wide gap, and make the real one narrower still."], "structure": {"cell": {"a": 7.284, "b": 12.618, "c": 7.996, "beta": 107.68}, "sites": [["Rb", "2a", 0, 0, 0], ["Rb", "4g", 0, 0.3339, 0], ["La", "2d", 0, 0.5, 0.5], ["Pm", "4h", 0, 0.1667, 0.5], ["S", "4i", 0.2275, 0, 0.6995], ["S", "8j", 0.2361, 0.3305, 0.6995]], "relaxed_in": "r²SCAN+rVV10", "starting_structure": "a calculated one from the Alexandria database"}, "values": {"electron_mass_mₑ": 0.6, "electron_masses_by_direction_mₑ": {"along b": 0.55, "at 3° from a": 0.56, "at 3° from the normal to the ab plane": 0.7}, "electron_density_of_states_mass_mₑ": 1.4, "effective_density_of_conduction_states_at_300_K_per_cm3": 4.1e+19, "conduction_bottom_at": "zone-boundary point k = (0, 1, 0)", "distance_to_the_next_conduction_band_eV": 0.34, "hole_mass_mₑ": 1.1, "hole_masses_by_direction_mₑ": {"along a": 0.79, "along b": 0.79, "normal to the ab plane": 4.0}, "hole_density_of_states_mass_mₑ": 2.0, "effective_density_of_valence_states_at_300_K_per_cm3": 7.3e+19, "valence_top_at": "Γ", "distance_to_the_next_valence_band_eV": 0.0}, "ground_state": {"method": "r²SCAN+rVV10", "program": "our DFT code", "energy_above_hull_meV_per_atom": 1, "magnetic_order_without_4f_moments": "none"}, "notes_on_the_results": {"notes": ["Two bands meet at the valence top, to within 5 meV."]}, "run_times": {"this_property": ["Our DFT code, r²SCAN+rVV10 single point with band energies, 6 runs (12 atoms, 30 k-points): from 5 s (bands at 53 k-points) to 27 s (bands at 264 k-points) on 16 vCPUs, summing to 85 s.", "BoltzTraP2, band interpolation and Boltzmann transport (12 atoms, 9 bands, 772 irreducible k-points): 44 s on 4 vCPUs (AMD EPYC).", "Together these used 26 vCPU-minutes."]}}